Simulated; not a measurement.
{"formula": "Sc6Rh5Pt", "space_group": "Cmmm", "property": "relaxed structure and formation energy", "method": {"name": "r²SCAN", "program": "dft", "known_error": "On alloys and other crystals with few anions or none in our tests, it missed measured formation enthalpies by 0.05 eV per atom and volumes by 1.5% on average. Its competing phases and elements may have used any of our builds. Put on one zero, their energies agreed within 0.13 meV per atom in nine of ten, but about one magnetic run in fifty ended in another state."}, "notes": ["A learned potential took the relaxation's first steps, and DFT finished it. No distortion of lower symmetry was looked for, except any that an order of spins or orbitals brings, so the crystal may be unstable against one.", "The values with spin–orbit coupling rest on a further run, with no atom moved. All the others leave it out.", "The hull is built from a list of measured and predicted phases of these elements, in the same method. Most of those were relaxed by a learned potential and then loosely by DFT, which in a few left the potential's cell as it was.", "In our tests the cohesive energies of 22 transition metals missed by 0.4 eV per atom on average, and a compound carries its elements' errors in proportion.", "The states at the Fermi level are averaged over about 0.1 eV.", "A label such as Sc1 counts that element's sites, in the structure's order.", "The formation energy is relative to hcp Sc (ferromagnetic in r²SCAN, unlike the real metal; the moments lower that metal by about 40 meV per Sc atom), fcc Rh and fcc Pt.", "Our list of phases has no other structure of this formula, so none was compared."], "structure": {"cell": {"a": 4.558, "b": 13.669, "c": 6.449}, "sites": [["Sc", "4k", 0, 0, 0.2475], ["Sc", "8n", 0, 0.3322, 0.2492], ["Rh", "2b", 0.5, 0, 0], ["Rh", "4i", 0, 0.1663, 0], ["Rh", "4j", 0, 0.1672, 0.5], ["Pt", "2c", 0.5, 0, 0.5]], "relaxed_in": "r²SCAN", "before_relaxation": {"source": "a calculated one from the Alexandria database", "space_group": "Cmmm", "cell": {"a": 4.532, "b": 13.584, "c": 6.635}, "sites": [["Sc", "4k", 0, 0, 0.2464], ["Sc", "8n", 0, 0.3322, 0.2483], ["Rh", "2b", 0.5, 0, 0], ["Rh", "4i", 0, 0.1663, 0], ["Rh", "4j", 0, 0.1669, 0.5], ["Pt", "2c", 0.5, 0, 0.5]]}}, "values": {"formation_energy_eV_per_atom": -1.107, "energy_above_hull_meV_per_atom": 8, "cohesive_energy_eV_per_atom": 5.86, "band_gap_eV": 0.0, "states_at_fermi_level_per_eV_per_atom": 0.43, "unenhanced_sommerfeld_coefficient_mJ_per_K2_per_mol_of_atoms": 1.02, "density_g_per_cm3": 8.1, "volume_Å3_per_atom": 16.74, "magnetic_order": "none", "formation_energy_with_spin_orbit_eV_per_atom": -1.101, "band_gap_with_spin_orbit_eV": 0.0, "states_at_fermi_level_with_spin_orbit_per_eV_per_atom": 0.43, "dimensions_of_bonding": 3, "is_polar": false, "nearest_neighbours_Å": {"Sc–Rh": 2.78, "Sc–Pt": 2.8}, "neighbours": {"Sc1": "6 Rh (4 at 2.78 and 2 at 2.81 Å), 2 Pt at 2.80 Å and 6 Sc (1 at 3.19, 4 at 3.23 and 1 at 3.26 Å)", "Sc2": "7 Rh (2 at 2.78, 4 at 2.79 and 1 at 2.80 Å), 1 Pt at 2.81 Å and 6 Sc at 3.20 to 3.24 Å", "Rh1": "8 Sc (4 at 2.78 and 4 at 2.80 Å), 4 Rh at 3.22 Å and 2 Pt at 3.22 Å", "Rh2": "8 Sc (4 at 2.78 and 4 at 2.79 Å) and 6 Rh (4 at 3.22 and 2 at 3.23 Å)", "Rh3": "8 Sc (2 at 2.78, 4 at 2.79 and 2 at 2.81 Å), 4 Rh (2 at 3.21 and 2 at 3.22 Å) and 2 Pt at 3.23 Å", "Pt": "8 Sc (4 at 2.80 and 4 at 2.81 Å) and 6 Rh (2 at 3.22 and 4 at 3.23 Å)"}, "lowest_mixture_of_other_formulas": [{"formula": "ScRh", "space_group": "Pm-3m", "share_of_atoms": 0.833, "formation_energy_eV_per_atom": -1.075, "structure_is_from": "the Materials Project"}, {"formula": "ScPt", "space_group": "Cmcm", "share_of_atoms": 0.167, "formation_energy_eV_per_atom": -1.32, "structure_is_from": "OQMD"}], "energy_above_that_mixture_meV_per_atom": 8}, "notes_on_the_results": {"notes": ["The ScPt in the mixture lies 15 meV per atom below a measured form, which is in space group Pm-3m (COD 1523662).", "The relaxed crystal is itself among the listed phases, one from Alexandria.", "No lower state came from starting with parallel spins."]}, "run_times": {"relaxation_and_ground_state": ["The learned potential PET-MAD, first guess at the structure, which DFT may not use (12 atoms): 12 s on 4 vCPUs (AMD EPYC).", "r²SCAN single point, 5 runs (12 atoms): from 12 s (160 k-points, light settings) to 27 s (432 k-points) on 4 vCPUs (AMD EPYC), summing to 1.8 min.", "r²SCAN relaxation, 2 runs (12 atoms, 4 steps): 11 s (192 k-points) and 18 s (432 k-points) on 16 vCPUs (AMD EPYC).", "r²SCAN single point with band energies (12 atoms, 216 k-points, bands at 214 k-points): 14 s on 16 vCPUs (AMD EPYC).", "r²SCAN single point with density of states (12 atoms, 135 k-points, 1,080-point k-mesh for the density of states): 11 s on 16 vCPUs (AMD EPYC).", "r²SCAN+SOC single point with density of states (12 atoms, 135 k-points, 1,080-point k-mesh for the density of states): 55 s on 16 vCPUs (AMD EPYC).", "Together these used 37 vCPU-minutes."]}}